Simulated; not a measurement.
{"formula": "Sc2Cu6Al", "space_group": "P-3m1", "property": "relaxed structure and formation energy", "method": {"name": "r²SCAN", "program": "dft", "known_error": "On alloys and other crystals with few anions or none in our tests, it missed measured formation enthalpies by 0.05 eV per atom and volumes by 1.5% on average. Its competing phases and elements may have used any of our builds. Put on one zero, their energies agreed within 0.13 meV per atom in nine of ten, but about one magnetic run in fifty ended in another state."}, "notes": ["A learned potential took the relaxation's first steps, and DFT finished it. No distortion of lower symmetry was looked for, except any that an order of spins or orbitals brings, so the crystal may be unstable against one.", "The hull is built from a list of measured and predicted phases of these elements, in the same method. Most of those were relaxed by a learned potential and then loosely by DFT, which in a few left the potential's cell as it was.", "In our tests the cohesive energies of 22 transition metals missed by 0.4 eV per atom on average, and a compound carries its elements' errors in proportion.", "The states at the Fermi level are averaged over about 0.1 eV.", "The formation energy is relative to hcp Sc (ferromagnetic in r²SCAN, unlike the real metal; the moments lower that metal by about 40 meV per Sc atom), fcc Cu and fcc Al.", "Our list of phases has no other structure of this formula, so none was compared."], "structure": {"cell": {"a": 5.174, "c": 5.61}, "sites": [["Sc", "2d", "1/3", "2/3", 0.146], ["Cu", "6i", 0.1765, 0.8235, 0.6645], ["Al", "1a", 0, 0, 0]], "relaxed_in": "r²SCAN", "before_relaxation": {"source": "a calculated one from the Alexandria database", "space_group": "C2/m", "cell": {"a": 9.086, "b": 5.27, "c": 5.593, "beta": 90.77}, "sites": [["Sc", "4i", 0.3333, 0, 0.1438], ["Cu", "4i", 0.176, 0, 0.67], ["Cu", "8j", 0.0896, 0.2665, 0.3356], ["Al", "2a", 0, 0, 0]]}}, "values": {"formation_energy_eV_per_atom": -0.233, "energy_above_hull_meV_per_atom": 74, "cohesive_energy_eV_per_atom": 4.12, "band_gap_eV": 0.0, "states_at_fermi_level_per_eV_per_atom": 0.44, "unenhanced_sommerfeld_coefficient_mJ_per_K2_per_mol_of_atoms": 1.04, "density_g_per_cm3": 6.36, "volume_Å3_per_atom": 14.45, "magnetic_order": "none", "dimensions_of_bonding": 3, "is_polar": false, "nearest_neighbours_Å": {"Cu–Cu": 2.43, "Cu–Al": 2.46, "Sc–Cu": 2.8}, "neighbours": {"Sc": "12 Cu (6 at 2.80, 3 at 3.05 and 3 at 3.23 Å), 3 Al at 3.10 Å and 3 Sc at 3.41 Å", "Cu": "6 Cu (4 at 2.43 and 2 at 2.74 Å), 1 Al at 2.46 Å and 4 Sc (2 at 2.80, 1 at 3.05 and 1 at 3.23 Å)", "Al": "6 Cu at 2.46 Å and 6 Sc at 3.10 Å [icosahedron]"}, "lowest_mixture_of_other_formulas": [{"formula": "Sc2Cu7", "space_group": "C2/m", "share_of_atoms": 0.545, "formation_energy_eV_per_atom": -0.219, "structure_is_from": "our own calculations"}, {"formula": "Sc6Cu16Al7", "space_group": "Fm-3m", "share_of_atoms": 0.293, "formation_energy_eV_per_atom": -0.403, "structure_is_by_analogy": true}, {"formula": "ScCu2Al", "space_group": "Fm-3m", "share_of_atoms": 0.162, "formation_energy_eV_per_atom": -0.435, "structure_is_from": "the Materials Project"}], "energy_above_that_mixture_meV_per_atom": 74}, "notes_on_the_results": {"notes": ["The crystal's relaxation began in space group C2/m with 9 atoms in the primitive cell, and ended within 0.03 Å of the higher symmetry of space group P-3m1.", "No lower state came from starting with parallel or opposed spins."]}, "run_times": {"relaxation_and_ground_state": ["The learned potential PET-MAD, first guess at the structure, which DFT may not use (9 atoms): 12 s on 4 vCPUs (Intel Xeon).", "r²SCAN single point, 7 runs (9 atoms): from 15 s (72 k-points, spin-polarised) to 59 s (240 k-points, spin-polarised, light settings) on 4 vCPUs (Intel Xeon), summing to 3.2 min.", "r²SCAN single point, 4 runs (18 atoms, spin-polarised, light settings): from 10 s (120 k-points) to 61 s (144 k-points) on 16 vCPUs, summing to 2.1 min.", "r²SCAN relaxation, 2 runs (9 atoms): 19 s (300 k-points, 6 steps) and 24 s (720 k-points, 5 steps) on 16 vCPUs (Intel Xeon).", "r²SCAN single point with band energies (9 atoms, 384 k-points, bands at 468 k-points): 9 s on 16 vCPUs (AMD EPYC).", "Together these used 61 vCPU-minutes."]}}